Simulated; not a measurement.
{"series": "Ions by the loss of H from CuHX, in the gas", "what_changes": "the ligand X", "about": "These values are gathered from the members' own records, and the series may have further members that aren't given here. A pair of members is compared in the methods that have both. The methods disagree on it if two put it in opposite orders, each by more than any stated margin, and it's otherwise too close to tell if one is within that margin. Signs are counted likewise. A percentage is null where the mean size is within the margin. Agreement between methods doesn't show that they're right.", "quantities": [{"quantity": "the threshold at 0 K of dissociative attachment, with the electron on what is lost, in eV", "methods_and_checks": ["A threshold is the least energy that an electron has to bring for the parts at rest, with no barrier or resonance calculated, and a negative one means that the step gives out energy. Single points in PySCF, in a triple-zeta basis with diffuse functions (quadruple zeta for CCSD(T)), on ωB97X-D3(BJ) structures, with a shared spin–orbit shift and, unless the value is vertical, zero-point energy. A member may never have been made. Each ion has the lowest form that any start reached. Other isomers weren't searched for, and may lie lower. Thresholds of attachment aren't checked against measurements."], "members": [{"member": "e⁻ + CuH2 → CuH + H⁻ (X = H)", "ωB97M-V": 0.55, "PBE0-D3(BJ)": 0.74, "r²SCAN-D4": 0.93, "B2GP-PLYP-D3(BJ)": 0.08, "CCSD(T)": 0.49}, {"member": "e⁻ + CuHF → CuF + H⁻ (X = F)", "ωB97M-V": 1.13, "PBE0-D3(BJ)": 1.35, "r²SCAN-D4": 1.45, "B2GP-PLYP-D3(BJ)": 0.79, "CCSD(T)": 1.09}, {"member": "e⁻ + CuHCl → CuCl + H⁻ (X = Cl)", "ωB97M-V": 0.71, "PBE0-D3(BJ)": 0.89, "r²SCAN-D4": 1.03, "B2GP-PLYP-D3(BJ)": 0.32, "CCSD(T)": 0.66}, {"member": "e⁻ + CuH(acac) → Cu(acac) + H⁻ (X = acac, acetylacetonato)", "ωB97M-V": 1.11, "PBE0-D3(BJ)": 1.36, "r²SCAN-D4": 1.57, "B2GP-PLYP-D3(BJ)": 0.68}, {"member": "e⁻ + CuH(hfac) → Cu(hfac) + H⁻ (X = hfac, hexafluoroacetylacetonato)", "ωB97M-V": 0.96, "PBE0-D3(BJ)": 1.2, "r²SCAN-D4": 1.43, "B2GP-PLYP-D3(BJ)": 0.53}, {"member": "e⁻ + CuH(dmap) → Cu(dmap) + H⁻ (X = dmap, 1-dimethylamino-2-propoxo)", "ωB97M-V": 1.54, "PBE0-D3(BJ)": 1.79, "r²SCAN-D4": 2.0, "B2GP-PLYP-D3(BJ)": 1.14}], "agreement": {"margin": 0.05, "all methods": {"on_each_member's_sign": {"agree": 6, "disagree": 0}, "on_each_pair's_order": {"agree": 13, "disagree": 1, "too_close_to_tell": 1}}, "PBE0-D3(BJ) against ωB97M-V": {"on_each_member's_sign": {"agree": 6, "disagree": 0}, "on_each_pair's_order": {"agree": 14, "disagree": 0, "too_close_to_tell": 1}, "mean_difference": 0.222, "mean_absolute_difference_as_percent_of_the_mean_size": 22.2, "mean_absolute_difference_in_changes_between_members_as_percent_of_their_mean_size": 8.6}, "r²SCAN-D4 against ωB97M-V": {"on_each_member's_sign": {"agree": 6, "disagree": 0}, "on_each_pair's_order": {"agree": 13, "disagree": 0, "too_close_to_tell": 2}, "mean_difference": 0.402, "mean_absolute_difference_as_percent_of_the_mean_size": 40.2, "mean_absolute_difference_in_changes_between_members_as_percent_of_their_mean_size": 19.7}, "B2GP-PLYP-D3(BJ) against ωB97M-V": {"on_each_member's_sign": {"agree": 6, "disagree": 0}, "on_each_pair's_order": {"agree": 14, "disagree": 0, "too_close_to_tell": 1}, "mean_difference": -0.41, "mean_absolute_difference_as_percent_of_the_mean_size": 41.0, "mean_absolute_difference_in_changes_between_members_as_percent_of_their_mean_size": 12.6}, "CCSD(T) against ωB97M-V": {"on_each_member's_sign": {"agree": 3, "disagree": 0}, "on_each_pair's_order": {"agree": 3, "disagree": 0}, "mean_difference": -0.05, "mean_absolute_difference_as_percent_of_the_mean_size": 6.3, "mean_absolute_difference_in_changes_between_members_as_percent_of_their_mean_size": 3.4}}}, {"quantity": "the threshold at 0 K of dissociative ionisation, in eV", "methods_and_checks": ["A threshold is the least energy that an electron has to bring for the parts at rest, with no barrier or resonance calculated, and a negative one means that the step gives out energy. Single points in PySCF, in a triple-zeta basis with diffuse functions (quadruple zeta for CCSD(T)), on ωB97X-D3(BJ) structures, with a shared spin–orbit shift and, unless the value is vertical, zero-point energy. A member may never have been made. Each ion has the lowest form that any start reached. Other isomers weren't searched for, and may lie lower. The check that follows covers only the members that are marked as within it. On 16 measured thresholds of dissociative ionisation (of halomethanes, three hydrides and three carbonyls), ωB97M-V is off by a mean of 0.25 eV (2.1%), which passes the limit of 3% that was set beforehand, as do its trends."], "members": [{"member": "e⁻ + CuH2 → CuH⁺ + H + 2 e⁻ (X = H)", "ωB97M-V": 10.69, "PBE0-D3(BJ)": 10.69, "r²SCAN-D4": 11.06, "B2GP-PLYP-D3(BJ)": 10.59, "CCSD(T)": 10.69}, {"member": "e⁻ + CuHF → CuF⁺ + H + 2 e⁻ (X = F)", "ωB97M-V": 12.25, "PBE0-D3(BJ)": 12.2, "r²SCAN-D4": 12.4, "B2GP-PLYP-D3(BJ)": 12.26, "CCSD(T)": 12.35}, {"member": "e⁻ + CuHCl → CuCl⁺ + H + 2 e⁻ (X = Cl)", "ωB97M-V": 11.51, "PBE0-D3(BJ)": 11.42, "r²SCAN-D4": 11.54, "B2GP-PLYP-D3(BJ)": 10.95, "CCSD(T)": 11.52}, {"member": "e⁻ + CuH(acac) → Cu(acac)⁺ + H + 2 e⁻ (X = acac, acetylacetonato)", "ωB97M-V": 9.6, "PBE0-D3(BJ)": 9.42, "r²SCAN-D4": 9.51, "B2GP-PLYP-D3(BJ)": 9.59}, {"member": "e⁻ + CuH(hfac) → Cu(hfac)⁺ + H + 2 e⁻ (X = hfac, hexafluoroacetylacetonato)", "ωB97M-V": 10.63, "PBE0-D3(BJ)": 10.43, "r²SCAN-D4": 10.49, "B2GP-PLYP-D3(BJ)": 10.64}, {"member": "e⁻ + CuH(dmap) → Cu(dmap)⁺ + H + 2 e⁻ (X = dmap, 1-dimethylamino-2-propoxo)", "ωB97M-V": 9.35, "PBE0-D3(BJ)": 9.2, "r²SCAN-D4": 9.33, "B2GP-PLYP-D3(BJ)": 9.27}], "agreement": {"margin": 0.05, "all methods": {"on_each_member's_sign": {"agree": 6, "disagree": 0}, "on_each_pair's_order": {"agree": 14, "disagree": 0, "too_close_to_tell": 1}}, "PBE0-D3(BJ) against ωB97M-V": {"on_each_member's_sign": {"agree": 6, "disagree": 0}, "on_each_pair's_order": {"agree": 15, "disagree": 0}, "mean_difference": -0.112, "mean_absolute_difference_as_percent_of_the_mean_size": 1.0, "mean_absolute_difference_in_changes_between_members_as_percent_of_their_mean_size": 7.1}, "r²SCAN-D4 against ωB97M-V": {"on_each_member's_sign": {"agree": 6, "disagree": 0}, "on_each_pair's_order": {"agree": 15, "disagree": 0}, "mean_difference": 0.05, "mean_absolute_difference_as_percent_of_the_mean_size": 1.2, "mean_absolute_difference_in_changes_between_members_as_percent_of_their_mean_size": 16.4}, "B2GP-PLYP-D3(BJ) against ωB97M-V": {"on_each_member's_sign": {"agree": 6, "disagree": 0}, "on_each_pair's_order": {"agree": 14, "disagree": 0, "too_close_to_tell": 1}, "mean_difference": -0.122, "mean_absolute_difference_as_percent_of_the_mean_size": 1.2, "mean_absolute_difference_in_changes_between_members_as_percent_of_their_mean_size": 16.0}, "CCSD(T) against ωB97M-V": {"on_each_member's_sign": {"agree": 3, "disagree": 0}, "on_each_pair's_order": {"agree": 3, "disagree": 0}, "mean_difference": 0.0367, "mean_absolute_difference_as_percent_of_the_mean_size": 0.3, "mean_absolute_difference_in_changes_between_members_as_percent_of_their_mean_size": 6.4}}}, {"quantity": "the threshold at 0 K of dissociative attachment, with the electron on what remains, in eV", "methods_and_checks": ["A threshold is the least energy that an electron has to bring for the parts at rest, with no barrier or resonance calculated, and a negative one means that the step gives out energy. Single points in PySCF, in a triple-zeta basis with diffuse functions (quadruple zeta for CCSD(T)), on ωB97X-D3(BJ) structures, with a shared spin–orbit shift and, unless the value is vertical, zero-point energy. A member may never have been made. Each ion has the lowest form that any start reached. Other isomers weren't searched for, and may lie lower. Thresholds of attachment aren't checked against measurements."], "members": [{"member": "e⁻ + CuH2 → CuH⁻ + H (X = H)", "note": "The double hybrid lies 0.63 eV outside the other functionals' range for this value. Either side may be wrong, as where one determinant describes a species badly.", "ωB97M-V": 0.98, "PBE0-D3(BJ)": 0.86, "r²SCAN-D4": 1.03, "B2GP-PLYP-D3(BJ)": 0.23, "CCSD(T)": 0.81}, {"member": "e⁻ + CuHF → CuF⁻ + H (X = F)", "ωB97M-V": 0.7, "PBE0-D3(BJ)": 0.6, "r²SCAN-D4": 0.61, "B2GP-PLYP-D3(BJ)": 0.05, "CCSD(T)": 0.59}, {"member": "e⁻ + CuHCl → CuCl⁻ + H (X = Cl)", "ωB97M-V": 0.19, "PBE0-D3(BJ)": 0.08, "r²SCAN-D4": 0.14, "B2GP-PLYP-D3(BJ)": -0.49, "CCSD(T)": 0.05}, {"member": "e⁻ + CuH(acac) → Cu(acac)⁻ + H (X = acac, acetylacetonato)", "note": "The double hybrid lies 0.61 eV outside the other functionals' range for this value. Either side may be wrong, as where one determinant describes a species badly.", "ωB97M-V": 1.57, "PBE0-D3(BJ)": 1.53, "r²SCAN-D4": 1.74, "B2GP-PLYP-D3(BJ)": 0.92}, {"member": "e⁻ + CuH(hfac) → Cu(hfac)⁻ + H (X = hfac, hexafluoroacetylacetonato)", "note": "The double hybrid lies 0.64 eV outside the other functionals' range for this value. Either side may be wrong, as where one determinant describes a species badly.", "ωB97M-V": 0.22, "PBE0-D3(BJ)": 0.23, "r²SCAN-D4": 0.38, "B2GP-PLYP-D3(BJ)": -0.42}, {"member": "e⁻ + CuH(dmap) → Cu(dmap)⁻ + H (X = dmap, 1-dimethylamino-2-propoxo)", "ωB97M-V": 1.93, "PBE0-D3(BJ)": 1.86, "r²SCAN-D4": 2.03, "B2GP-PLYP-D3(BJ)": 1.3}], "agreement": {"margin": 0.05, "all methods": {"on_each_member's_sign": {"agree": 3, "disagree": 2, "too_close_to_tell": 1}, "on_each_pair's_order": {"agree": 14, "disagree": 0, "too_close_to_tell": 1}}, "PBE0-D3(BJ) against ωB97M-V": {"on_each_member's_sign": {"agree": 6, "disagree": 0}, "on_each_pair's_order": {"agree": 14, "disagree": 0, "too_close_to_tell": 1}, "mean_difference": -0.0717, "mean_absolute_difference_as_percent_of_the_mean_size": 8.1, "mean_absolute_difference_in_changes_between_members_as_percent_of_their_mean_size": 6.8}, "r²SCAN-D4 against ωB97M-V": {"on_each_member's_sign": {"agree": 6, "disagree": 0}, "on_each_pair's_order": {"agree": 14, "disagree": 0, "too_close_to_tell": 1}, "mean_difference": 0.0567, "mean_absolute_difference_as_percent_of_the_mean_size": 11.1, "mean_absolute_difference_in_changes_between_members_as_percent_of_their_mean_size": 15.2}, "B2GP-PLYP-D3(BJ) against ωB97M-V": {"on_each_member's_sign": {"agree": 3, "disagree": 2, "too_close_to_tell": 1}, "on_each_pair's_order": {"agree": 14, "disagree": 0, "too_close_to_tell": 1}, "mean_difference": -0.667, "mean_absolute_difference_as_percent_of_the_mean_size": 71.6, "mean_absolute_difference_in_changes_between_members_as_percent_of_their_mean_size": 5.5}, "CCSD(T) against ωB97M-V": {"on_each_member's_sign": {"agree": 2, "disagree": 0, "too_close_to_tell": 1}, "on_each_pair's_order": {"agree": 3, "disagree": 0}, "mean_difference": -0.14, "mean_absolute_difference_as_percent_of_the_mean_size": 22.5, "mean_absolute_difference_in_changes_between_members_as_percent_of_their_mean_size": 7.6}}}]}